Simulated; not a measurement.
{"formula": "Sc4CoRh2", "space_group": "R-3m", "property": "altermagnetism and spin splitting", "method": {"name": "r²SCAN", "program": "dft", "known_error": "Its classing of a given order agreed with a second analysis for all 137 antiferromagnets in our tests, so it is as sure as the calculated order and structure."}, "notes": ["The remaining notes are on the crystal's structure and ground state.", "r²SCAN puts the magnetic metals Cr, Fe and Co too low in energy beside many of their compounds, so one that has been made can seem unstable, most of all where that element is among its competing phases.", "r²SCAN can give a metal moments that are too large, or that the real one lacks, and can choose the wrong order."], "caution": "The crystal's structure or ground state is in some doubt; see the notes after the results.", "values": {"is_altermagnet": false, "largest_spin_moment_within_a_sphere_μB": 1.12}, "structure": {"cell": {"a": 4.497, "c": 21.92}, "sites": [["Sc", "6c", 0, 0, 0.1252], ["Sc", "6c", 0, 0, 0.3761], ["Co", "3a", 0, 0, 0], ["Rh", "6c", 0, 0, 0.2523]], "relaxed_in": "r²SCAN", "starting_structure": "a calculated one from the Alexandria database"}, "ground_state": {"method": "r²SCAN", "program": "dft", "energy_above_hull_meV_per_atom": 74, "magnetic_order": "antiferromagnetic"}, "notes_on_the_results": {"notes": ["In the calculated order, spins are opposed in 2/3 of the Co–Co pairs at 4.50 Å. The real crystal's pattern can be another.", "It isn't an altermagnet, since a translation takes one spin's atoms to the other's, which makes the two spins' bands the same at every k-point. None of the orders that were searched is one.", "The remaining notes are on the crystal's structure and ground state.", "In its magnetic order, a distortion strains the crystal by up to 0.5%, which is averaged out in the structure that is given."]}}